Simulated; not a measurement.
{"formula": "CaPdAl", "space_group": "Pbcm", "property": "electron–phonon coupling and superconductivity", "method": {"name": "Harmonic phonons and their coupling to the electrons by linear response in r²SCAN, without spin–orbit coupling, and then the isotropic Eliashberg equations, with an assumed μ* of 0.13, the conventional value (arXiv:cond-mat/9604124), which we take at the phonons' root mean square energy", "program": "dft", "known_error": "In our tests on 39 superconductors it gave 0.3 to 5.5 times the measured transition temperature, and typically 1.3 times, on 20 its λ was typically 1.5 times the value inferred from experiment, and a few metals that hardly superconduct, or don't, got transitions of up to 12 K."}, "notes": ["The mesh of phonons stands for a supercell 11 Å wide. The electrons' smearing of 0.4 eV, with which the phonons were calculated, can hide a weak charge-density wave. For the sums over the Fermi surface, the phonons and their coupling were interpolated onto a much denser mesh.", "A transition temperature of zero means that none was found down to 0.1 K."], "caution": "Some of these results are doubtful; see the notes after them.", "values": {"electron_phonon_coupling_lambda": 0.24, "lambda_by_the_element_that_moves": {"Ca": 0.07, "Pd": 0.1, "Al": 0.07}, "three_lowest_branches_share_of_lambda_percent": 16, "most_strongly_coupled_share_of_the_zone_that_gives_half_of_lambda_percent": 44, "superconducting_temperature_K": 0.0, "superconducting_temperature_at_other_mu_star_K": {"0.10": 0, "0.16": 0}, "superconducting_temperature_anisotropic_K": 0.0, "sommerfeld_coefficient_with_phonon_enhancement_mJ_per_K2_per_mol_of_formula_units": 3.0, "states_of_both_spins_at_fermi_level_per_eV_per_atom": 0.34, "plasma_energy_eV": 3.8, "root_mean_square_fermi_speed_1e6_m_per_s": 0.58, "coupling_weighted_logarithmic_mean_phonon_energy_meV": 17, "coupling_weighted_root_mean_square_phonon_energy_meV": 21, "lambda_times_mean_square_phonon_energy_meV2": 110, "phonon_energy_below_which_half_of_lambda_lies_meV": 16, "highest_phonon_energy_meV": 44}, "structure": {"cell": {"a": 5.707, "b": 7.859, "c": 5.579}, "sites": [["Ca", "4d", 0.137, 0.0993, 0.25], ["Pd", "4d", 0.3729, 0.476, 0.25], ["Al", "4c", 0.6044, 0.25, 0]], "relaxed_in": "r²SCAN", "starting_structure": "a calculated one from the Materials Project"}, "ground_state": {"method": "r²SCAN", "program": "dft", "energy_above_hull_meV_per_atom": 0, "magnetic_order": "none"}, "notes_on_the_results": {"notes": ["The density of states is averaged over much less than 0.1 eV, and a mean over that range differs from it.", "With an eighth of the points on the mesh for the Fermi surface, λ comes out within 1%. The full mesh's density of states is within 3% of the converged one. The phonons' own mesh wasn't refined. At q = (0, 0, 0.5), q = (0, 0.5, 0), q = (0.5, 0, 0) and q = (0.5, 0.5, 0.5) in the reciprocal axes of the cell that is given, where a distortion would double the primitive cell, the phonons are merely interpolated, so an instability there could be missed."]}, "run_times": {"this_property": ["r²SCAN single point, 2 runs (12 atoms): 7 s (36 k-points) and 11 s (350 k-points) on 4 vCPUs.", "r²SCAN relaxation (12 atoms, 150 k-points, 2 steps): 9 s on 16 vCPUs (Intel Xeon).", "r²SCAN DFPT electron–phonon coupling with its ground state, Boltzmann resistivity and Eliashberg equations (12 atoms, 108 k-points, 4-point q-mesh, 2,048-point fine k- and q-mesh): 33 min on 60 vCPUs (AMD EPYC).", "Together these used 33 vCPU-hours."]}}